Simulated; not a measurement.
{"formula": "BaAuSb2", "space_group": "Cmcm", "property": "orbital make-up of the electronic states", "method": {"name": "r²SCAN+rVV10, with Löwdin's projections of the states", "program": "our DFT code", "known_error": "In our tests on 61 crystals, our DFT code and VASP agreed within 0.05 eV on a centre and 1 point on a share nine times in ten, but another choice of orbitals often changes a share by 10 to 60% of itself, and typically moves a centre by 0.1 eV, or by 0.3 for an early metal's d and 0.7 for a metal's p."}, "notes": ["Our DFT code projects the states on free atoms' orbitals, made orthogonal by Löwdin's method, and our own script averages over energy, so counts and shares are approximate.", "A shell's centre is the mean energy of the middle 80% of its filled states, over all its element's atoms, and its marks are the means around their 10% and 90% points. Its count includes its share of the bonds, so a formally empty shell has one too.", "Energies are from the Fermi level, and states are counted down to −12 eV, or −17 for Ba 5p, Sb 5s and Sb 5p. A shell may have gaps between its marks, so its centre is a mean and needn't be a level. Weight in a distant band can pull a mark far out, and the centre too.", "Densities of states are of both spins, and are converged to about 5%, except beside narrow peaks and in dips. Those at the Fermi level are averaged over about 0.1 eV, so beside a steep edge they take in its tail.", "The rest of the states lies in shells that aren't named, such as most elements' outer s, or in no orbital, as between the atoms. Most metals' empty p shells aren't projected on, so their neighbours' counts and shares take in part of that weight.", "The empty d shell of Ba is projected on for the shares, and not for the counts.", "The d shell of Ba is wide enough to take in part of the neighbours' states, so its weight at the Fermi level can be too high.", "These states are calculated without spin–orbit coupling, which would split Au 5d, Ba 5p and Sb 5p."], "structure": {"cell": {"a": 4.93, "b": 18.58, "c": 5.197}, "sites": [["Ba", "4c", 0, 0.1059, 0.25], ["Au", "4c", 0, 0.3168, 0.25], ["Sb", "4c", 0, 0.4646, 0.25], ["Sb", "4c", 0, 0.7477, 0.25]], "relaxed_in": "r²SCAN+rVV10", "starting_structure": "a calculated one from the Alexandria database"}, "values": {"filled_shells": {"Ba 5p": {"electrons_per_atom": 6.0, "centre_eV": -14.02, "lower_mark_eV": -14.2, "upper_mark_eV": -13.6}, "Au 5d": {"electrons_per_atom": 9.7, "centre_eV": -5.1, "lower_mark_eV": -6.0, "upper_mark_eV": -3.5}, "Sb 5s": {"electrons_per_atom": 1.8, "centre_eV": -9.4, "lower_mark_eV": -11.1, "upper_mark_eV": -3.5}, "Sb 5p": {"electrons_per_atom": 3.9, "centre_eV": -2.98, "lower_mark_eV": -6.7, "upper_mark_eV": -0.7}}, "states_at_the_fermi_level_per_eV_per_atom": 0.34, "mean_states_per_eV_per_atom_in_ranges_from_the_fermi_level": {"−1.5 to 0 eV": 0.43, "−0.3 to 0 eV": 0.41, "0 to 0.3 eV": 0.3, "0 to 1.5 eV": 0.37}, "shares_at_the_fermi_level_percent": {"Sb 5p": 63, "Ba 5d": 14, "Au 5d": 9, "Sb 5s": 6, "the rest": 7}, "states_at_the_fermi_level_per_eV_per_atom_of_its_element": {"Ba 5d": 0.19, "Au 5d": 0.12, "Sb 5s": 0.042, "Sb 5p": 0.43}}, "ground_state": {"method": "r²SCAN+rVV10", "program": "our DFT code", "energy_above_hull_meV_per_atom": 54, "magnetic_order": "none"}, "notes_on_the_results": {"notes": ["Within 1.5 eV of the Fermi level the density of states, per eV and atom and averaged over about 0.1 eV, is highest (0.57) at the lower end of that range. Within 1.5 eV of the Fermi level it is lowest (0.27) at +0.40 eV."]}, "run_times": {"this_property": ["Our DFT code, r²SCAN+rVV10 single point with density of states, 2 runs (8 atoms, 448 k-points, 2,548-point k-mesh for the density of states): 51 to 58 s each on 16 vCPUs (AMD EPYC).", "Of these, the runs added for the analysis of the shells (methods run: r²SCAN+rVV10) used 15 vCPU-minutes.", "Of these, the runs added for the analysis of the Fermi level (methods run: r²SCAN+rVV10) used 14 vCPU-minutes.", "A calculation may also rest on runs that weren't added for it."]}}